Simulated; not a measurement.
{"formula": "CsKPdTe2", "space_group": "Imm2", "property": "refractive index and optical absorption", "method": {"name": "r²SCAN+rVV10 by independent particles, moved to HSE06's gap, without excitons, local fields, phonons or spin–orbit coupling", "program": "dft", "known_error": "In our tests on 54 crystals with direct gaps over 1.2 eV, it missed the refractive index measured below the gap by 3% on average, while Abbe numbers were about a quarter too high, and absorption near the edge was often only half the measured."}, "notes": ["If p, d or f levels of Te form a band edge, spin–orbit coupling mixes them, which can brighten a weak or forbidden transition, though not one that parity forbids, and can shrink the spread between polarisations.", "The onsets share the error of HSE06's gap. In our tests on nine compounds of Pd, Pt or Ir without moments, none an oxide, fluoride or chloride, HSE06 missed the measured gap by 0.3 eV on average, either way.", "Coordinates of k are in the reciprocal axes of the conventional cell.", "The remaining notes are on the crystal's structure and ground state.", "Without spin–orbit coupling, a narrow gap in r²SCAN+rVV10 of a compound of Sb, Te, Hg or Tl can be too wide as well as too narrow."], "caution": "Some of these results are doubtful; see the notes after them.", "structure": {"cell": {"a": 4.038, "b": 8.17, "c": 10.712}, "sites": [["Cs", "2a", 0, 0, 0], ["K", "2a", 0, 0, 0.3978], ["Pd", "2b", 0, 0.5, 0.1945], ["Te", "4d", 0, 0.2125, 0.6938]], "relaxed_in": "r²SCAN+rVV10", "starting_structure": "a calculated one from the Open Quantum Materials Database"}, "values": {"refractive_index_at_long_wavelengths": 2.59, "electronic_permittivity": 6.73, "refractive_index_at_589_nm": 3.45, "refractive_index_at_589_nm_by_polarisation": {"along a": 4.48, "along b": 3.23, "along c": 2.28}, "birefringence_at_long_wavelengths": 0.899, "birefringence_at_589_nm": 2.201, "abbe_number": null, "onset_of_direct_absorption_at_1_per_μm_eV": 2.14, "onset_above_band_gap_eV": 1.0, "onset_of_direct_absorption_at_10_per_μm_eV": 2.27, "direct_absorption_at_589_nm_per_μm": 0.33, "efficiency_of_an_ideal_solar_cell_0.5_μm_thick_by_direct_absorption_percent": 8.8}, "ground_state": {"method": "r²SCAN+rVV10", "program": "dft", "energy_above_hull_meV_per_atom": 21, "magnetic_order": "none"}, "notes_on_the_results": {"notes": ["Every transition is moved up by 0.62 eV, which makes the least direct gap 2.10 eV, as in HSE06. The band gap in HSE06 is 1.14 eV, and without phonons nothing is absorbed between the two.", "The transition across r²SCAN+rVV10's least direct gap, at a point near k = (0.25, 0.5, 0), is weak: its Kane energy 2|p|²/m is 0.06 eV, as a mean over polarisations (0.04 along a, 0.13 along b and 0.01 along c). The first transition at that point whose mean Kane energy is 1 eV or more lies 0.45 eV higher.", "Some polarisation reaches 1 per μm at 2.12 eV, and at 2.21 eV all of them do, a spread of 0.09 eV. By axis, it is first reached at 2.15 eV along a, 2.12 eV along b and 2.21 eV along c.", "Up to 9 eV, the mean ε₂, smoothed by 0.1 eV, has peaks of 12 at 2.5 eV and 6.3 at 5.1 eV.", "Light of 589 nm lies above the direct gap, so the index there is the real part of a complex one, which we haven't tested and which can change fast with the wavelength. The mean index rises by 0.0006 from 656 to 486 nm, for an Abbe number of 3811.8, which doesn't count, since the crystal absorbs at or near those wavelengths.", "Sunlight (AM1.5G) offers 42.9 mA/cm² above the band gap of 1.14 eV, of which a film 500 nm thick on a mirror, with no reflection at its front, absorbs 11.8 by direct transitions. With only the radiative loss of a perfect absorber with that gap, a film's efficiency would be 8.8%. With so indirect a gap a real film also absorbs with a phonon's help, as silicon does, and could be far more efficient.", "Spin–orbit coupling, which is left out, narrows the least direct gap by 0.15 eV, and may move the onsets by as much. The absorption at 589 nm could then be much stronger."]}, "run_times": {"this_property": ["HSE06 single point with band energies (5 atoms, 128 k-points, bands at 3 k-points): 14 s on 16 vCPUs (AMD EPYC).", "HSE06 single point (5 atoms, 128 k-points): 9 s on 16 vCPUs (AMD EPYC).", "r²SCAN+rVV10 single point with independent-particle optics (5 atoms, 288 k-points, 144-point k-mesh for the optics, 70 bands, k·p interpolation between the k-points): 59 s on 4 vCPUs (Intel Xeon).", "r²SCAN+rVV10 single point with independent-particle optics (5 atoms, 288 k-points, 1 k-point for the optics, 15 empty bands): 22 s on 4 vCPUs (AMD EPYC).", "Together these used 12 vCPU-minutes."]}}